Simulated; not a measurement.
{"formula": "Mn(O2)F4", "space_group": "P-1", "property": "phonon spectrum", "method": {"name": "harmonic phonons by finite displacements in r²SCAN+rVV10", "program": "Our DFT code for the forces and phonopy 4.13 for the interpolation, with our own scripts for the force constants and sums", "known_error": "In our tests of r²SCAN, 11 of 136 crystals with a measured structure had an imaginary mode, and in 7 crystals whose lowest mode was at 20i to 73i cm⁻¹, VASP's lay within 9 cm⁻¹ of it."}, "notes": ["The force constants are from frozen waves at 12 distinct wavevectors, on a superlattice that is at least 9 Å across.", "The electrons are smeared by 0.15 eV, which weakens any anomaly that comes from the Fermi surface.", "The zone's boundary is listed only where a wave doubles the cell.", "The k-points can move a metal's low modes far: in our tests a denser mesh raised one by half in one metal, and made a large imaginary one real in another.", "The dispersion's lines are in the reciprocal axes of the conventional cell, and run from Γ up to the wave that doubles the primitive cell. A point with * is interpolated, which is least sure for the lowest branches, and can make a real mode imaginary. On a superlattice under 10 Å across, a low mode with * can be off by half or more, as one was in our test of HfVGe.", "A negative frequency is an imaginary one.", "Wavevectors q are in the reciprocal axes of the conventional cell.", "The remaining notes are on the crystal's structure and ground state.", "A non-collinear magnetic order, of which none was calculated, may be lower.", "r²SCAN+rVV10 can give a metal moments that are too large, or that the real one lacks, and can choose the wrong order."], "caution": "Some of these results are doubtful; see the notes after them.", "structure": {"cell": {"a": 2.995, "b": 4.758, "c": 6.692, "alpha": 78.98, "beta": 87.16, "gamma": 69.77}, "sites": [["Mn", "1a", 0, 0, 0], ["O", "2i", 0.1639, 0.4347, 0.4544], ["F", "2i", 0.0623, 0.9374, 0.7495], ["F", "2i", 0.3612, 0.2679, 0.937]], "relaxed_in": "r²SCAN+rVV10", "starting_structure": "a calculated one from the Alexandria database"}, "values": {"has_imaginary_modes": true, "most_imaginary_frequency_cm-1": -333, "most_imaginary_at": "q = (1/2, 1/2, 1/2)", "highest_frequency_cm-1": 1642, "optical_frequencies_at_gamma_cm-1": [65, 84, 101, 105, 111, 196, 241, 247, 258, 293, 334, 357, 378, 491, 495, 618, 752, 1642], "frequencies_at_zone_boundary_cm-1": {"q = (1/2, 1/2, 1/2)": [-333, 71, 96, 102, 114, 121, 137, 170, 185, 219, 234, 255, 265, 325, 365, 366, 386, 560, 611, 729, 1579], "q = (1/2, 1/2, 0)": [-332, 82, 95, 97, 110, 124, 133, 172, 187, 220, 233, 254, 265, 325, 365, 366, 386, 560, 613, 722, 1579], "q = (1/2, 0, 1/2)": [-332, 81, 95, 98, 106, 126, 134, 174, 186, 220, 234, 256, 263, 326, 366, 372, 385, 555, 610, 727, 1580], "q = (1/2, 0, 0)": [-331, 69, 96, 103, 118, 119, 135, 170, 187, 218, 234, 256, 263, 326, 366, 372, 385, 555, 612, 721, 1581], "q = (0, 0, 1/2)": [25, 41, 47, 50, 58, 94, 105, 119, 198, 240, 245, 259, 293, 334, 357, 378, 491, 496, 615, 759, 1642], "q = (0, 1/2, 1/2)": [28, 46, 58, 67, 70, 105, 105, 115, 195, 239, 247, 255, 292, 337, 347, 386, 468, 535, 612, 765, 1625], "q = (0, 1/2, 0)": [47, 50, 55, 64, 80, 97, 106, 111, 197, 229, 245, 265, 290, 337, 347, 386, 468, 535, 618, 749, 1626]}, "dispersion_cm-1": {"(ζ, 0, 0)": {"ζ = 0": [0, 0, 0, 65, 84, 101, 105, 111, 196, 241, 247, 258, 293, 334, 357, 378, 491, 495, 617, 752, 1642], "ζ = 1/8*": [-1, 22, 42, 87, 97, 107, 109, 114, 199, 241, 246, 268, 290, 325, 331, 357, 475, 506, 616, 747, 1624], "ζ = 1/4*": [-197, 42, 74, 99, 109, 116, 131, 153, 197, 217, 237, 240, 281, 328, 338, 357, 441, 522, 614, 736, 1594], "ζ = 3/8*": [-304, 63, 93, 105, 111, 114, 137, 172, 186, 218, 230, 247, 269, 326, 360, 376, 399, 543, 613, 726, 1581], "ζ = 1/2": [-331, 69, 96, 103, 118, 119, 135, 170, 187, 218, 234, 256, 263, 326, 366, 372, 385, 555, 612, 721, 1581]}, "(0, ζ, 0)": {"ζ = 0": [0, 0, 0, 65, 84, 101, 105, 111, 196, 241, 247, 258, 293, 334, 357, 378, 491, 495, 617, 752, 1642], "ζ = 1/8*": [14, 24, 29, 61, 81, 102, 105, 111, 196, 240, 246, 260, 292, 334, 354, 380, 483, 506, 618, 751, 1639], "ζ = 1/4*": [26, 42, 52, 55, 75, 102, 105, 112, 197, 236, 245, 263, 291, 335, 350, 384, 475, 520, 618, 750, 1634], "ζ = 3/8*": [38, 52, 53, 64, 75, 99, 106, 111, 197, 231, 245, 264, 290, 337, 348, 386, 470, 531, 618, 749, 1629], "ζ = 1/2": [47, 50, 55, 64, 80, 97, 106, 111, 197, 229, 245, 265, 290, 337, 347, 386, 468, 535, 618, 749, 1626]}, "(0, 0, ζ)": {"ζ = 0": [0, 0, 0, 65, 84, 101, 105, 111, 196, 241, 247, 258, 293, 334, 357, 378, 491, 495, 617, 752, 1642], "ζ = 1/8*": [9, 11, 16, 64, 80, 101, 105, 112, 196, 241, 247, 258, 293, 334, 357, 378, 491, 495, 617, 753, 1642], "ζ = 1/4*": [17, 22, 30, 62, 70, 100, 105, 115, 197, 241, 246, 259, 293, 334, 357, 378, 491, 496, 616, 755, 1642], "ζ = 3/8*": [23, 33, 42, 59, 59, 96, 105, 118, 197, 240, 246, 259, 293, 334, 357, 378, 491, 496, 615, 758, 1642], "ζ = 1/2": [25, 41, 47, 50, 58, 94, 105, 119, 198, 240, 245, 259, 293, 334, 357, 378, 491, 496, 615, 759, 1642]}}, "density_of_states": {"bin_width_cm-1": 100, "percent_of_modes": [18, 22, 19, 15, 4, 5, 5, 5, 0, 0, 0, 0, 0, 0, 0, 3, 2], "percent_imaginary": 3.7}, "mean_frequency_cm-1": null, "zero_point_energy_meV_per_atom": null, "vibrational_entropy_J_per_K_mol_atoms": null, "isochoric_heat_capacity_J_per_K_mol_atoms": null}, "ground_state": {"method": "r²SCAN+rVV10", "program": "our DFT code", "energy_above_hull_meV_per_atom": 77, "magnetic_order": "ferromagnetic", "kind_of_order_is_decided_in_this_method": false}, "notes_on_the_results": {"notes": ["The imaginary modes weren't calculated again with more k-points, although too few can make one where the bands are steep.", "There are imaginary modes at 8 of the 12 wavevectors that were calculated. The lowest calculated mode is 333i cm⁻¹ at q = (1/2, 1/2, 1/2). It has 100% of its kinetic energy on F, and moves the atoms mostly along a. F moves furthest. So in r²SCAN the crystal would distort at 0 K, but that functional can invent such a mode in a magnetic metal. In our test it gave a stable ferromagnet (hcp Co) a mode of about 250i cm⁻¹ in two codes, where PBEsol has a real one at 266 cm⁻¹.", "The sums over the modes don't count as values, since they need every mode to be real. With every imaginary mode, which is 3.7% of all, taken as a real one of the same size, the sums over the zone give a mean frequency of 334 cm⁻¹, a zero-point energy of 62.1 meV per atom, and at 298 K an entropy of 26.1 and a heat capacity of 20.0 J/(K·mol of atoms). The lowest gap in the spectrum runs from 201 to 210 cm⁻¹.", "It's calculated as a metal, without LO–TO splitting, so if the real crystal has a gap, the top of each band of modes may be too low.", "The forces are those of its calculated ferromagnetic order at 0 K.", "The remaining notes are on the crystal's structure and ground state.", "The magnetic order is undecided, since the lowest states are too close to rank with confidence.", "The crystal's O₂ or O₃ groups have unpaired electrons, which r²SCAN+rVV10 spreads into a band. The superoxides of K, Rb and Cs are really insulators (Kováčik et al., 2012, arXiv:1206.1423), and this crystal may well be one too."]}, "run_times": {"this_property": ["Our DFT code, r²SCAN+rVV10 single point, 153 runs (spin-polarised): from 26 s (7 atoms, 1,152 k-points) to 2.5 min (28 atoms, 288 k-points) on 16 vCPUs (AMD EPYC), summing to 2.8 h.", "phonopy, phonon spectrum and thermal properties from given force constants (7 atoms): 2 s on 4 vCPUs (AMD EPYC).", "phonopy, phonon density of states from given force constants (7 atoms): 1 s on 4 vCPUs (AMD EPYC).", "phonopy, phonon dispersion from given force constants (7 atoms): 2 s on 4 vCPUs (AMD EPYC).", "Together these used 45 vCPU-hours."]}}